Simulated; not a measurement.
{"formula": "AgPtF6", "space_group": "C2/c", "property": "lattice thermal conductivity", "of": {"temperature_K": 300}, "method": {"name": "harmonic phonons by finite displacements in r²SCAN", "program": "Our DFT code for the forces and phonopy 4.13 for the interpolation, with our own scripts for the force constants and sums", "known_error": "In our tests of r²SCAN, 11 of 136 crystals with a measured structure had an imaginary mode, and in 7 crystals whose lowest mode was at 20i to 73i cm⁻¹, VASP's lay within 9 cm⁻¹ of it."}, "notes": ["The values leave out spin–orbit coupling.", "The remaining notes are on the crystal's structure and ground state.", "r²SCAN can choose the wrong magnetic order, or give one to a crystal that really has none."], "caution": "Some of these results are doubtful; see the notes after them.", "values": {"conductivity_W_per_m_K": null}, "structure": {"cell": {"a": 4.937, "b": 8.84, "c": 9.95, "beta": 95.88}, "sites": [["Ag", "4e", 0, 0.3196, 0.25], ["Pt", "4a", 0, 0, 0], ["F", "8f", 0.1266, 0.1581, 0.8881], ["F", "8f", 0.1639, 0.1459, 0.3872], ["F", "8f", 0.1661, 0.4964, 0.88]], "relaxed_in": "r²SCAN", "starting_structure": "a calculated one from the Alexandria database"}, "ground_state": {"method": "r²SCAN", "program": "our DFT code", "energy_above_hull_meV_per_atom": 8, "magnetic_order": "antiferromagnetic", "kind_of_order_is_decided_in_this_method": false}, "notes_on_the_results": {"notes": ["No conductivity was calculated, since the Boltzmann equation needs every phonon to be real.", "With so small a gap the electrons are smeared by 0.15 eV, as a metal's are, which can put some of them across it.", "There are imaginary modes at 2 of the 6 wavevectors that were calculated. The lowest calculated mode is 28i cm⁻¹ at Γ. It has 58% of its kinetic energy on Pt, 31% on F and 11% on Ag, and moves the atoms mostly along b. So the crystal would distort at 0 K, unless zero-point motion prevents it. Heat can make such a structure stable, which harmonic phonons can't show.", "The remaining notes are on the crystal's structure and ground state.", "The crystal's relaxation began in space group P-31c with 16 atoms in the primitive cell, and didn't keep that symmetry.", "The crystal lies 8 meV per atom above another structure of this formula, one built by analogy with a form of CuPtF₆, in space group P-1.", "The magnetic order is undecided, since the states that were compared may fill their orbitals differently.", "Against the structure on which the magnetic orders were first compared, the lowest one's relaxation strains the crystal by up to 6.1% and shifts atoms by up to 0.16 Å.", "The ground state's band edges weren't searched for again with spin–orbit coupling, so its gap with that may be too wide.", "Without a U, the gap in r²SCAN of a compound with moments on an open d shell can be several times too narrow."]}, "run_times": {"this_property": ["Our DFT code, r²SCAN single point, 200 runs (spin-polarised): from 28 s (32 atoms, 120 k-points) to 8.6 min (64 atoms, 120 k-points) on 16 vCPUs, summing to 10 h.", "phonopy, phonon spectrum and thermal properties from given force constants (16 atoms): 3 s on 4 vCPUs (Intel Xeon).", "phonopy, phonon density of states from given force constants (16 atoms): 2 s on 4 vCPUs (Intel Xeon).", "Together these used 159 vCPU-hours."]}}